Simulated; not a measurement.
{"formula": "BaMn2P2", "space_group": "I4/mmm", "property": "relaxed structure and ground state", "method": {"name": "vdW-DF2", "program": "VASP 6.6.1", "in_general": "The crystal is relaxed with density functional theory in VASP, a plane-wave PAW code, using vdW-DF2, a nonlocal van der Waals functional, with spin. DFT starts from a learned potential's guess (PET-MAD or PET-OMat) where that lies near the starting structure, and from the starting structure too where the guess goes far. A few collinear magnetic orders are tried wherever a moment survives, and the relaxation keeps the starting symmetry unless such an order lowers it. All this is at 0 K, for perfectly ordered crystals, without zero-point energy, spin–orbit coupling or a Hubbard U. VASP gives the energies, forces and stresses, and our own optimiser moves the atoms and the cell, with the stress corrected for the finite cutoff.", "caveats": ["This functional's exchange is a GGA's, which makes a magnetic insulator's gap far too narrow, or closes it. In our test rev-vdW-DF2 gave NiCl₂ 1.0 eV, where HSE06 gave 4.2."]}, "notes": ["This functional's exchange is a GGA's, which makes a magnetic insulator's gap far too narrow, or closes it. In our test rev-vdW-DF2 gave NiCl₂ 1.0 eV, where HSE06 gave 4.2."], "values": {"volume_Å3_per_atom": 21.95, "density_g_per_cm3": 4.68, "formation_energy_eV_per_atom": -0.809, "band_gap_eV": 0.14, "least_direct_gap_eV": 0.18, "magnetic_order": "antiferromagnetic", "net_spin_moment_μB_per_formula_unit": 0.0, "largest_atomic_spin_moment_μB": 3.17}, "structure": {"cell": {"a": 4.059, "c": 13.324}, "sites": [["Ba", "2a", 0, 0, 0], ["Mn", "4d", 0, 0.5, 0.25], ["P", "4e", 0, 0, 0.3514]], "relaxed_in": "vdW-DF2", "starting_structure": "a measured one from the Crystallography Open Database", "before_relaxation": {"space_group": "I4/mmm", "cell": {"a": 4.037, "c": 13.061}, "sites": [["Ba", "2a", 0, 0, 0], ["Mn", "4d", 0, 0.5, 0.25], ["P", "4e", 0, 0, 0.357]]}}, "measured": ["The calculation began from the structure of COD 7221162 (Zeitschrift fuer Naturforschung, Teil B. Anorganische Chemie, Organische Chemie (33,1978-41,1986) 35 141 1980)."], "notes_on_the_results": {"notes": ["Relaxed BaMn₂P₂: space group I4/mmm, 5 atoms in the primitive cell, 21.95 Å³ per atom, 4.68 g/cm³", "Neighbours: Ba has 8 P at 3.49 Å [BaP₈ cube]. Mn has 4 P at 2.44 Å and 4 Mn at 2.87 Å [MnP₄ tetrahedron]. P has 4 Mn at 2.44 Å and 4 Ba at 3.49 Å. The shortest Ba–Mn distance is 3.90 Å.", "Formation energy: −0.809 eV per atom, from bcc Ba (space group Im-3m), antiferromagnetic γ-Mn (space group I4/mmm, not its usual form) and black P (space group Cmce; measured enthalpies usually start from red P or else from white P, which lies higher).", "Magnetism: antiferromagnetic, with no net moment. Spins are opposed in all of the Mn–Mn pairs at 2.87 Å and in none at 4.06 Å. The spins form alternating (101) layers, 1.9 Å apart. The moments within atomic spheres, whose radii are about 0.4 of each atom's shortest bond and so grow with it, are Mn ±3.17 μB.", "This is the lowest state found from 22 collinear starts. On one structure close to the final one, rougher runs with fewer k-points give the states these energies in meV per Mn, by the share of Mn–Mn pairs that are opposed: this order (all at 2.87 Å and all at 6.66 Å), −300; all at 2.87 Å and none at 6.66 Å, −283; half at 2.87 Å and none at 6.66 Å, −159; half at 2.87 Å and half at 6.66 Å, −132; parallel (1.9 μB on Mn), 0. With each relaxed and with the full k-points, this state lies 147 meV per Mn below parallel spins. The list leaves out further states, from +5.8 up.", "Band gap (vdW-DF2): 0.14 eV, indirect, from the zone-boundary point k = (0, 0, 1) to a point near k = (0, 0, 0.47). At their nearest, the two edges' k-points lie 0.25 Å⁻¹ apart. The least direct gap is 0.18 eV, at a point near k = (0, 0, 0.53). Here k is in the reciprocal axes of the conventional cell."]}, "run_times": {"this_calculation": ["The learned potential PET-OMat, first guess at the structure, which DFT may not use (5 atoms): 7 s on 4 vCPUs (AMD EPYC).", "VASP, vdW-DF2 single point, 30 runs: from 25 s (5 atoms, 243 k-points, light settings) to 3.6 min (10 atoms, 144 k-points, spin-polarised, light settings) on 16 vCPUs, summing to 43 min.", "VASP, vdW-DF2 single point, 2 runs (20 atoms, spin-polarised, light settings): 2.5 min (64 k-points) and 6.1 min (108 k-points) on 32 vCPUs (AMD EPYC).", "The learned potential PET-OMat, finite-difference Hessian to precondition DFT's relaxation, 4 runs: from 7 s to 13 s (both of those: 5 atoms) on 4 vCPUs (AMD EPYC), summing to 37 s.", "VASP, vdW-DF2 relaxation, 4 runs (spin-polarised): from 2.9 min (5 atoms, 243 k-points, 4 steps) to 8.7 min (10 atoms, 120 k-points, 6 steps) on 16 vCPUs, summing to 20 min.", "VASP, vdW-DF2 single point with band energies (5 atoms, 243 k-points, bands at 182 k-points, spin-polarised): 3.1 min on 16 vCPUs (AMD EPYC).", "Together these used 22 vCPU-hours."]}}